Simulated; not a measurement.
{"formula": "HfMnAu4", "space_group": "P4/mmm", "property": "Bader charges", "method": {"name": "r²SCAN, with Bader's analysis of the density", "program": "our DFT code", "known_error": "In our tests on over 100 crystals, our DFT code's and VASP's mean charges of an element differed by 0.01 e in the median, and by about 0.3 e at most, in perchlorates, where our DFT code's match a calculation with all the electrons."}, "notes": ["Sites are numbered by element in the order of the structure's list, and are given only where an element's atoms differ by 0.05 e or more.", "A Bader charge is not an oxidation state: in a salt it's usually smaller, and in an alloy it also counts how the atoms share the space.", "Our own script averages the atoms' charges, and gives any maximum of the density on a bond between two like atoms of a non-metal or metalloid to those atoms.", "Electrons between the atoms, as in an electride, count as an atom's unless the density has a maximum there.", "The values leave out spin–orbit coupling.", "The remaining notes are on the crystal's structure and ground state.", "r²SCAN can give a metal moments that are too large, or that the real one lacks, and can choose the wrong order."], "structure": {"cell": {"a": 3.488, "c": 8.725}, "sites": [["Hf", "1a", 0, 0, 0], ["Mn", "1d", 0.5, 0.5, 0.5], ["Au", "2g", 0, 0, 0.3399], ["Au", "2h", 0.5, 0.5, 0.1682]], "relaxed_in": "r²SCAN", "starting_structure": "a calculated one from the Open Quantum Materials Database"}, "values": {"mean_charges_e": {"Hf": 1.91, "Mn": 1.05, "Au": -0.74}, "charges_of_unlike_sites_e": {"Au1": -0.61, "Au2": -0.87}, "mean_basin_volumes_Å3": {"Hf": 12.7, "Mn": 11.3, "Au": 20.5}}, "ground_state": {"method": "r²SCAN", "program": "our DFT code", "energy_above_hull_meV_per_atom": 24, "magnetic_order": "ferromagnetic"}, "notes_on_the_results": {"notes": ["The remaining notes are on the crystal's structure and ground state.", "The crystal lies 24 meV per atom above another structure of this formula, one built by analogy with a form of LiHfAu₄, in space group C2/m."]}, "run_times": {"this_property": ["Our DFT code, r²SCAN single point with Bader charges (6 atoms, 784 k-points, spin-polarised): 50 s on 4 vCPUs (AMD EPYC)."]}}